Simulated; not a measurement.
{"material": "PtAl", "structure_type": "B20", "space_group": "P2_13 (198)", "method": "Plane-wave PAW DFT, on a perfect, fully ordered crystal. r²SCAN, PBEsol and RPBE each relaxed it at 0 K within its space group, and searched its primitive cell for a lower electronic or magnetic state. Each keeps its own lattice. The main method is r²SCAN, whose lattice and moments any further method takes, with no such search. Spin–orbit coupling is left out unless it's named. Each film or square line is a flawless single crystal at 295 K, with the bulk's bands, and with walls that are assumed to scatter every electron diffusely. Grain boundaries, liners, surface states and confinement are left out, so the narrowest widths only show that model's limit. It's solved in the relaxation-time approximation, in which each state takes the transport time of the nearest patch of the Fermi surface in the bulk's full Boltzmann solution for scattering by phonons. A mean is over 192 evenly spread orientations, as for long grains in series.", "lab_check": "This model passed its lab check on elemental metals' films. With diffuse faces the main method differed from 16 measured rises in resistivity of thin single-crystal films, of 6 elemental metals and nearly all from one laboratory, by 39% on average (12 too low), where our limit for passing is 50%, and gave about half of the one magnet's. It differed from 12 less certain values by a factor of 1.5 on average. An earlier study of this model missed a stricter limit on more films. Lines are unchecked. No compound has a firm check.", "conventional_cell_by_method": {"r²SCAN": {"a_A": 4.8796}, "PBEsol": {"a_A": 4.8685}, "RPBE": {"a_A": 4.9447}}, "primitive_cell_in_r²SCAN": {"vectors_A": [[4.8796, 0.0, 0.0], [0.0, 4.8796, 0.0], [0.0, 0.0, 4.8796]], "fractional_sites": [["Al", 0.8441, 0.8441, 0.8441], ["Al", 0.6559, 0.1559, 0.3441], ["Al", 0.3441, 0.6559, 0.1559], ["Al", 0.1559, 0.3441, 0.6559], ["Pt", 0.1548, 0.1548, 0.1548], ["Pt", 0.3452, 0.8452, 0.6548], ["Pt", 0.6548, 0.3452, 0.8452], ["Pt", 0.8452, 0.6548, 0.3452]]}, "doubts": ["Some of these results are doubtful; see the notes after them."], "largest_difference_from_a_fuller_solution_on_the_Cartesian_axes_at_5_to_20_nm_percent": {"r²SCAN": 0.9, "PBEsol": 1.0, "RPBE": 1.1, "r²SCAN with spin–orbit coupling": 1.0}, "widths_nm": [2, 3, 4, 5, 7, 10, 15, 20, 30, 50], "mean_resistivity_uohm_cm": {"r²SCAN": {"bulk": 22.5, "film": [98.7, 76.6, 64.7, 57.3, 48.2, 41.0, 35.0, 31.9, 28.7, 26.1], "line": [203.0, 144.0, 115.0, 96.8, 75.9, 60.0, 47.4, 41.0, 34.6, 29.5]}, "PBEsol": {"bulk": 23.7, "film": [99.9, 77.8, 65.9, 58.4, 49.3, 42.1, 36.1, 33.0, 29.8, 27.2], "line": [203.0, 145.0, 115.0, 97.4, 76.7, 60.9, 48.4, 42.1, 35.7, 30.6]}, "RPBE": {"bulk": 24.9, "film": [95.1, 74.6, 63.6, 56.7, 48.3, 41.6, 36.1, 33.2, 30.3, 28.0], "line": [186.0, 134.0, 107.0, 91.3, 72.6, 58.4, 47.1, 41.3, 35.6, 31.1]}, "r²SCAN with spin–orbit coupling": {"bulk": 29.0, "film": [112.0, 87.7, 74.8, 66.6, 56.7, 48.9, 42.4, 39.0, 35.5, 32.8], "line": [221.0, 159.0, 127.0, 108.0, 85.9, 68.9, 55.4, 48.6, 41.8, 36.4]}}, "least_and_most_of_the_orientations_tried_in_r²SCAN_uohm_cm": {"film": {"5 nm": [49.9, 65.5], "10 nm": [37.0, 45.4], "20 nm": [29.8, 34.1]}, "line": {"5 nm": [82.8, 105.0], "10 nm": [53.3, 63.6], "20 nm": [38.0, 42.8]}}, "by_top_face_in_r²SCAN_uohm_cm": {"(001), with the current along [100]": {"film": {"5 nm": 65.5, "10 nm": 45.4, "20 nm": 34.1}, "line": {"5 nm": 97.6, "10 nm": 62.1, "20 nm": 42.8}}, "(001), with the current at right angles to [100]": {"film": {"5 nm": 63.2, "10 nm": 44.6, "20 nm": 33.8}, "line": {"5 nm": 97.6, "10 nm": 62.1, "20 nm": 42.8}}, "(110), with the current along [001]": {"film": {"5 nm": 52.2, "10 nm": 39.2, "20 nm": 31.5}, "line": {"5 nm": 96.8, "10 nm": 61.4, "20 nm": 42.2}}, "(110), with the current at right angles to [001]": {"film": {"5 nm": 49.9, "10 nm": 37.0, "20 nm": 29.8}, "line": {"5 nm": 104.0, "10 nm": 63.0, "20 nm": 42.0}}, "(111), with the current along [10-1]": {"film": {"5 nm": 60.2, "10 nm": 42.1, "20 nm": 32.1}, "line": {"5 nm": 105.0, "10 nm": 63.4, "20 nm": 42.3}}, "(111), with the current at right angles to [10-1]": {"film": {"5 nm": 60.2, "10 nm": 42.1, "20 nm": 32.1}, "line": {"5 nm": 92.8, "10 nm": 58.2, "20 nm": 40.3}}}, "mean_resistivity_of_a_10_nm_line": {"range_across_methods_as_percent_of_their_mean": 17.0, "over_copper's_in_the_same_functional": {"r²SCAN": 7.39, "PBEsol": 7.59, "RPBE": 6.73, "r²SCAN with spin–orbit coupling": 8.48}}, "mean_resistivity_of_a_5_nm_line": {"range_across_methods_as_percent_of_their_mean": 17.0, "over_copper's_in_the_same_functional": {"r²SCAN": 6.67, "PBEsol": 6.79, "RPBE": 5.92, "r²SCAN with spin–orbit coupling": 7.45}}, "notes_on_the_results": {"doubts": ["Crystals of this chiral structure can have topological surface states that conduct, which this model lacks, so its narrow films and lines may be far too resistive."]}, "run_times": ["r²SCAN relaxation of the crystal, with a search for lower electronic states, in the DFT code (8 atoms): 69 s on 16 vCPUs (AMD EPYC).", "PBEsol relaxation of the crystal, with a search for lower electronic states, in the DFT code (8 atoms): 53 s on 32 vCPUs (Intel Xeon).", "RPBE relaxation of the crystal, with a search for lower electronic states, in the DFT code (8 atoms): 28 s on 32 vCPUs (AMD EPYC).", "r²SCAN phonons and phonon-limited resistivity, in the DFT code (8 atoms): 990 s on 32 vCPUs (AMD EPYC).", "PBEsol phonons and phonon-limited resistivity, in the DFT code (8 atoms): 446 s on 32 vCPUs (AMD EPYC).", "RPBE phonons and phonon-limited resistivity, in the DFT code (8 atoms): 516 s on 32 vCPUs (AMD EPYC).", "r²SCAN with spin–orbit coupling phonons and phonon-limited resistivity, in the DFT code (8 atoms): 6,238 s on 32 vCPUs (Intel Xeon)."]}